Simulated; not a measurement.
{"formula": "LiBi3O4Br2", "space_group": "Amm2", "property": "refractive index and optical absorption", "method": {"name": "r²SCAN with spin–orbit coupling, by independent particles, with the shift that would give HSE06's gap without the coupling, and without excitons, local fields or phonons", "program": "dft", "known_error": "In our tests it missed 15 measured gaps of compounds of Tl, Pb or Bi by 0.4 eV on average, mostly too low, and eight refractive indices were 4% too high."}, "notes": ["Each transition is smeared by 0.1 eV, which limits how well an onset is placed.", "The remaining notes are on the crystal's structure and ground state.", "With spin–orbit coupling a gap in r²SCAN is usually too narrow, so it needn't be nearer the real one than the gap without."], "structure": {"cell": {"a": 5.504, "b": 5.509, "c": 12.66}, "sites": [["Li", "2a", 0, 0, 0], ["Bi", "2a", 0, 0, 0.3612], ["Bi", "2b", 0.5, 0, 0.5428], ["Bi", "2b", 0.5, 0, 0.8637], ["O", "8f", 0.2531, 0.2463, 0.4517], ["Br", "2a", 0, 0, 0.7105], ["Br", "2b", 0.5, 0, 0.2019]], "relaxed_in": "r²SCAN", "starting_structure": "a calculated one from the Materials Project"}, "values": {"refractive_index_at_long_wavelengths": 2.3, "electronic_permittivity": 5.29, "refractive_index_at_589_nm": 2.42, "refractive_index_at_589_nm_by_polarisation": {"along a": 2.47, "along b": 2.48, "along c": 2.29}, "birefringence_at_long_wavelengths": 0.154, "birefringence_at_589_nm": 0.184, "abbe_number": 15, "onset_of_direct_absorption_at_1_per_μm_eV": 3.52, "onset_above_band_gap_eV": 0.72, "onset_of_direct_absorption_at_10_per_μm_eV": 3.77, "direct_absorption_at_589_nm_per_μm": 0, "efficiency_of_an_ideal_solar_cell_0.5_μm_thick_by_direct_absorption_percent": 1.0}, "ground_state": {"method": "r²SCAN", "program": "dft", "energy_above_hull_meV_per_atom": 0, "magnetic_order": "none"}, "notes_on_the_results": {"notes": ["Every transition is moved up by 0.63 eV, which without the coupling would make the least direct gap 4.00 eV, as in HSE06. The coupling narrows r²SCAN's least direct gap by 0.55 eV, to 2.82 eV, which the shift makes 3.45 eV. It narrows r²SCAN's band gap by 0.53 eV, and the same change turns the 3.34 eV in HSE06 into 2.81 eV.", "The polarisations' onsets lie close together: their spread, from where one reaches 1 per μm to where all do, is 0.03 eV.", "Up to 10 eV, the mean ε₂, smoothed by 0.1 eV, has peaks of 7.7 at 5.1 eV and 7.0 at 7.3 eV.", "Sunlight (AM1.5G) offers 3.1 mA/cm² above the band gap of 2.81 eV, of which a film 500 nm thick on a mirror, with no reflection at its front, absorbs 0.4 by direct transitions. With only the radiative loss of a perfect absorber with that gap, a film's efficiency would be 1.0%. With so indirect a gap a real film also absorbs with a phonon's help, as silicon does, and could be far more efficient.", "Without the coupling, by the same functional and shift, absorption would reach 1 per μm at 4.09 eV, which is 0.75 eV above its band gap of 3.34 eV; the spread between polarisations would be 0.09 eV; the index at 589 nm would be 2.34; the Abbe number would be 19.2; a film's efficiency would be 0.0%.", "The remaining notes are on the crystal's structure and ground state.", "Without spin–orbit coupling, a wide gap in r²SCAN of an oxide of Bi is typically within about 10% of the measured edge of absorption."]}, "run_times": {"this_property": ["r²SCAN single point, 2 runs (10 atoms): 11 s (48 k-points) and 26 s (200 k-points) on 4 vCPUs (Intel Xeon).", "HSE06 single point with band energies (10 atoms, 48 k-points, bands at 4 k-points): 9 s on 16 vCPUs (AMD EPYC).", "r²SCAN+SOC single point with band energies (10 atoms, 48 k-points, with a search for the band edges over many further k-points): 10 s on 16 vCPUs (AMD EPYC).", "r²SCAN+SOC single point with independent-particle optics (10 atoms, 90 k-points, 5,760-point k-mesh for the optics, 162 bands): 6.4 min on 16 vCPUs (AMD EPYC).", "r²SCAN single point with independent-particle optics (10 atoms, 90 k-points, 5,760-point k-mesh for the optics, 81 bands): 95 s on 16 vCPUs (AMD EPYC).", "r²SCAN single point with independent-particle optics (10 atoms, 96 k-points, 48-point k-mesh for the optics, 81 bands, k·p interpolation between the k-points): 73 s on 4 vCPUs (Intel Xeon).", "Together these used 2.3 vCPU-hours."]}}